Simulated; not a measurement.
{"formula": "BaCaSn2O6", "space_group": "Pmn2_1", "property": "band gap under pressure", "method": {"name": "r²SCAN, from cells of slightly less and more volume with the shape and atoms relaxed, at 0 K", "program": "dft", "known_error": "In our tests of r²SCAN on nine mostly stiff crystals without moments, the gap's dE/d ln V was on average 1.0 eV from the measured one and its dE/dP 7 meV per GPa, though a soft crystal's error per GPa can be many times that."}, "notes": ["The slopes leave out spin–orbit coupling, which can change them.", "The remaining notes are on the crystal's structure and ground state.", "The gap of an oxide of Zn, Cd, In or tetravalent Sn in r²SCAN is often half the real one."], "structure": {"cell": {"a": 8.077, "b": 5.786, "c": 5.717}, "sites": [["Ba", "2a", 0, 0.2429, 0], ["Ca", "2a", 0, 0.702, 0.4816], ["Sn", "4b", 0.2489, 0.7552, 0.998], ["O", "2a", 0, 0.2803, 0.5459], ["O", "2a", 0, 0.7591, 0.9039], ["O", "4b", 0.2039, 0.9614, 0.2895], ["O", "4b", 0.2177, 0.4923, 0.2402]], "relaxed_in": "r²SCAN", "starting_structure": "a calculated one from the Open Quantum Materials Database"}, "values": {"gap_slope_with_pressure_meV_per_GPa": 64.0, "gap_slope_with_log_volume_eV": -10.0, "least_direct_gap_slope_with_log_volume_eV": -10.2, "hydrostatic_bulk_modulus_GPa": 157}, "ground_state": {"method": "r²SCAN", "program": "dft", "energy_above_hull_meV_per_atom": 46, "band_gap_eV": 2.44, "band_gap_with_spin_orbit_eV": 2.44, "magnetic_order": "none"}, "notes_on_the_results": {"notes": ["With 2% less and more volume (steps of 0.02 in ln V), and the shape and atoms relaxed, the pressure changes by +3.28 and −2.99 GPa, which is a bulk modulus of 157 GPa. Each 1% of volume changes a by 0.34%, b by 0.33% and c by 0.33%.", "The r²SCAN gap changes by +204 meV when squeezed and by −198 meV when stretched, so dE/d ln V is −10.03 eV and dE/dP is 64.0 meV per GPa.", "The least direct gap changes by +206 meV when squeezed and by −201 meV when stretched, so its dE/d ln V is −10.16 eV and its dE/dP is 64.8 meV per GPa."]}, "run_times": {"this_property": ["r²SCAN relaxation in a fixed cell, 6 runs (20 atoms, 150 k-points): from 13 s (1 step) to 31 s (5 steps) on 16 vCPUs (AMD EPYC), summing to 2.4 min.", "r²SCAN single point with band energies, 3 runs (20 atoms, 36 k-points): from 11 s (bands at 49 k-points) to 13 s (bands at 48 k-points) on 16 vCPUs, summing to 36 s.", "Together these used 47 vCPU-minutes."]}}